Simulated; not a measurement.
{"formula": "LaMnSbO6", "space_group": "P312", "property": "lattice thermal conductivity", "of": {"temperature_K": 300}, "method": {"name": "the phonons' Boltzmann equation with three-phonon, four-phonon and isotope scattering but none by spins, and wave-like tunnelling between branches, on forces from r²SCAN+U", "program": "The DFT code, phono3py 4.13 and FourPhonon 1.3, with our own scripts for the force constants", "known_error": "In our test of r²SCAN near 300 K on 44 crystals that are bonded in three dimensions, it lay typically 13% above single crystals' measured values and 50% above polycrystals', and one in ten was off by a factor of 2. None of those was a metal or a magnet, or held hydrogen."}, "notes": ["The crystal is taken as perfectly ordered, and any mixing of its elements on one kind of site, as in a solid solution, would usually lower the conductivity, and greatly if their masses differ widely.", "The conductivity is a mean over directions, for the perfect lattice as it is at 0 K, whether or not that survives to this temperature.", "The force constants were fitted to the forces in 78 randomly displaced supercells, with Born charges found by perturbation theory with PBEsol+U, on the crystal as relaxed in that, with a U of 3.9 eV on Mn.", "The strongest bonds set the cubic forces' share, which says little of a loosely held atom.", "The carriers' medians are weighted by the heat that each mode carries, and that of the free path needn't be the product of the other two. These medians follow whichever modes still carry the heat, so more scattering can raise them.", "Branches are counted from the lowest at each wavevector.", "The phonons' mesh has 1,089 wavevectors, and a listed mode's share of the heat is that of all its equivalent wavevectors together. The modes nearest Γ also stand for the longer waves that the mesh misses, so their shares, and those of the lowest frequencies, depend on the mesh.", "Tunnelling between branches is in the conductivity, and is left out of the shares of the heat and of the medians.", "The heat capacity and the diffusivity too are the vibrations' alone.", "Wavevectors q are in the reciprocal axes of the conventional cell.", "The values leave out spin–orbit coupling.", "The remaining notes are on the crystal's structure and ground state.", "In our tests on oxides, the gap in r²SCAN with a U missed measured ones by 0.5 eV on average, and was about as often too wide as too narrow.", "r²SCAN+U can choose the wrong magnetic order, or give one to a crystal that really has none."], "caution": "Some of these results are doubtful; see the notes after them.", "structure": {"cell": {"a": 5.13, "c": 5.225}, "sites": [["La", "1a", 0, 0, 0], ["Mn", "1d", "1/3", "2/3", 0.5], ["Sb", "1f", "2/3", "1/3", 0.5], ["O", "6l", 0.0107, 0.379, 0.2926]], "relaxed_in": "r²SCAN+U (U = 1.7 eV on Mn)", "starting_structure": "a calculated one, made by putting other elements into a structure from the Materials Project or the Crystallography Open Database and relaxing it with the learned potential PET-OMat"}, "values": {"conductivity_W_per_m_K": 8.6, "conductivity_by_axis_W_per_m_K": {"a": 9.2, "b": 9.2, "c": 7.2}, "isotopically_pure_conductivity_W_per_m_K": 8.6, "conductivity_in_100_nm_grains_W_per_m_K": 5.9, "conductivity_by_axis_within_one_100_nm_grain_W_per_m_K": {"a": 6.4, "b": 6.4, "c": 5.0}, "frequency_below_which_heat_is_carried_in_100_nm_grains_cm-1": {"50%": 83, "90%": 280}, "percent_of_heat_by_the_lowest_three_branches_in_100_nm_grains": 67, "lattice_thermal_diffusivity_mm2_per_s": 3.7, "isochoric_heat_capacity_MJ_per_m3_K": 2.33, "heat_carriers": {"median_free_path_nm": 30, "median_speed_km_per_s": 2.9, "median_lifetime_ps": 10, "percent_of_heat_capacity_that_carries_half_the_heat": 1.8}, "frequency_below_which_heat_is_carried_cm-1": {"50%": 72, "90%": 211}, "percent_of_heat_by_frequency_cm-1": {"0 to 50": 28, "50 to 100": 44, "100 to 150": 11, "150 to 200": 7, "200 to 250": 3, "250 to 300": 2, "300 to 350": 3, "over 350": 3}, "percent_of_heat_by_branch": {"1": 23, "2": 25, "3": 28, "4": 3, "5": 2, "6": 5, "7 to 27": 13}, "modes_that_carry_the_most_heat": [{"branch": 3, "at": "q = (1/11, 0, 0)", "equivalent_wavevectors": 6, "frequency_cm-1": 47, "speed_km_per_s": 6.6, "lifetime_ps": 48, "percent_of_heat": 8.3}, {"branch": 3, "at": "q = (1/11, 0, 1/9)", "equivalent_wavevectors": 12, "frequency_cm-1": 60, "speed_km_per_s": 6.0, "lifetime_ps": 15, "percent_of_heat": 4.0}, {"branch": 2, "at": "q = (1/11, 0, 1/9)", "equivalent_wavevectors": 12, "frequency_cm-1": 33, "speed_km_per_s": 3.8, "lifetime_ps": 34, "percent_of_heat": 3.4}, {"branch": 1, "at": "q = (1/11, 0, 1/9)", "equivalent_wavevectors": 12, "frequency_cm-1": 30, "speed_km_per_s": 3.4, "lifetime_ps": 38, "percent_of_heat": 3.2}, {"branch": 3, "at": "q = (0, 0, 1/9)", "equivalent_wavevectors": 2, "frequency_cm-1": 40, "speed_km_per_s": 5.5, "lifetime_ps": 56, "percent_of_heat": 2.7}, {"branch": 2, "at": "q = (1/11, 0, 0)", "equivalent_wavevectors": 6, "frequency_cm-1": 27, "speed_km_per_s": 3.9, "lifetime_ps": 32, "percent_of_heat": 1.9}, {"branch": 3, "at": "q = (1/11, 1/11, 0)", "equivalent_wavevectors": 6, "frequency_cm-1": 78, "speed_km_per_s": 5.9, "lifetime_ps": 17, "percent_of_heat": 1.8}, {"branch": 2, "at": "q = (1/11, 1/11, 0)", "equivalent_wavevectors": 6, "frequency_cm-1": 41, "speed_km_per_s": 3.5, "lifetime_ps": 36, "percent_of_heat": 1.3}], "heat_capacity_weighted_anharmonic_linewidth_percent_of_frequency": 0.97, "cubic_forces_at_classical_thermal_displacements_percent_of_harmonic": 14, "four_phonon_percent_of_heat_carrying_phonons_scattering": 5, "tunnelling_percent_of_conductivity": 2}, "ground_state": {"method": "r²SCAN+U", "program": "dft", "energy_above_hull_meV_per_atom": 0, "magnetic_order": "antiferromagnetic"}, "notes_on_the_results": {"notes": ["The forces are those of the antiferromagnetic state that was calculated, at 0 K. Its spins then have less symmetry than the crystal, so the fit averages the force constants over their domains, and misses the harmonic forces by 0.8%. Heat that the spins carry is left out, and so is their scattering of phonons. That scattering would lower the lattice's part, above all where the spins are disordered. In our test at 300 K, MnF₂, MnO and MnTe, and NiO and Fe₂O₃ with a U, came out at 0.7 to 1.4 times their measured conductivities, but Cr₂O₃ at 3.4 times.", "The conductivity would be 5% higher without four-phonon scattering, and 1% higher in the relaxation-time approximation.", "Our own correction for the longest sound waves, which phono3py's mesh samples poorly, gives 10% of the conductivity.", "The grains' walls are taken to scatter every phonon. The conductivity in grains includes 0.19 W/(m K) of tunnelling, which was calculated again with the walls' scattering added to the modes' widths. The values by axis within one grain include tunnelling.", "By the fitted force constants, the lowest optical mode at Γ is 121 cm⁻¹, moving the atoms mostly perpendicular to c, with 66% of its kinetic energy on La, 14% on O and 14% on Sb; and the lowest mode of the waves that double the cell, at L, is 38 cm⁻¹, moving the atoms mostly perpendicular to c, with 55% of its kinetic energy on La, 20% on Sb and 18% on O. Under 40 cm⁻¹ the fit can be off by tens of cm⁻¹, and can hide a weak instability. A mode can be low because its atoms are heavy, so these shares needn't show which atom is held most loosely.", "A separate calculation of its harmonic spectrum, by frozen waves, found no imaginary mode at its own wavevectors."]}, "run_times": {"this_property": ["Drawing of randomly displaced supercells: 2 s on 4 vCPUs (AMD EPYC).", "r²SCAN+U single point, 58 runs (spin-polarised): from 11 s (54 atoms, 6 k-points) to 94 s (90 atoms, 6 k-points) on 16 vCPUs, summing to 30 min.", "r²SCAN+U single point, 4 runs (spin-polarised): from 3 s (72 atoms, 2×2×2 k-mesh) to 4 s (90 atoms, 2×2×2 k-mesh) on one H100 GPU, summing to 15 s.", "r²SCAN+U single point, 20 runs (spin-polarised): from 22 s (54 atoms, 4 k-points) to 2.2 min (72 atoms, 2×2×2 k-mesh) on 4 vCPUs, summing to 23 min.", "PBEsol+U single point, 2 runs (18 atoms, spin-polarised): 30 s (45 k-points) and 99 s (180 k-points) on 4 vCPUs (Intel Xeon).", "PBEsol+U relaxation (18 atoms, 45 k-points, spin-polarised, 6 steps): 14 s on 16 vCPUs (AMD EPYC).", "PBEsol+U single point with band energies (18 atoms, 180 k-points, bands at 80 k-points, spin-polarised): 55 s on 16 vCPUs (Intel Xeon).", "PBEsol+U single point with band energies, 2 runs (18 atoms, 180 k-points, spin-polarised): 60 s (bands at 39 k-points) and 96 s (bands at 42 k-points) on 4 vCPUs (Intel Xeon).", "PBEsol+U DFPT permittivity and Born charges with their ground state (18 atoms, 75 k-points, 144-point k-mesh for the field's response in a reduced basis, spin-polarised): 2.5 min on one H100 GPU.", "phono3py and FourPhonon, phonon Boltzmann transport with three-phonon scattering and randomly sampled four-phonon processes, after a fit of force constants to given forces (9 atoms, 1,089 three-phonon q-points): 5.1 min on 16 vCPUs (Intel Xeon).", "Together these used 11 vCPU-hours and 2.8 min of an H100."]}}